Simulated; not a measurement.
{"formula": "CaAgSn2Se4", "space_group": "P2/m", "property": "orbital make-up of the electronic states", "method": {"name": "r²SCAN+rVV10, with Löwdin's projections of the states", "program": "our DFT code", "known_error": "In our tests on 61 crystals, our DFT code and VASP agreed within 0.05 eV on a centre and 1 point on a share nine times in ten, but another choice of orbitals often changes a share by 10 to 60% of itself, and typically moves a centre by 0.1 eV, or by 0.3 for an early metal's d and 0.7 for a metal's p."}, "notes": ["Our DFT code projects the states on free atoms' orbitals, made orthogonal by Löwdin's method, and our own script averages over energy, so counts and shares are approximate.", "A shell's centre is the mean energy of the middle 80% of its filled states, over all its element's atoms, and its marks are the means around their 10% and 90% points. Its count includes its share of the bonds, so a formally empty shell has one too.", "Energies are from the Fermi level, and states are counted down to −12 eV, or −17 for Sn 5s, Sn 5p and Se 4p. A shell may have gaps between its marks, so its centre is a mean and needn't be a level. Weight in a distant band can pull a mark far out, and the centre too.", "Densities of states are of both spins, and are converged to about 5%, except beside narrow peaks and in dips. Those at the Fermi level are averaged over about 0.1 eV, so beside a steep edge they take in its tail.", "The rest of the states lies in shells that aren't named, such as most elements' outer s, or in no orbital, as between the atoms. Most metals' empty p shells aren't projected on, so their neighbours' counts and shares take in part of that weight.", "The empty d shell of Ca is projected on for the shares, and not for the counts.", "The d shell of Ca is wide enough to take in part of the neighbours' states, so its weight at the Fermi level can be too high.", "These states are calculated without spin–orbit coupling, which would split Se 4p and Sn 5p."], "structure": {"cell": {"a": 7.087, "b": 4.096, "c": 7.235, "beta": 109.28}, "sites": [["Ag", "1a", 0, 0, 0], ["Ca", "1e", 0.5, 0.5, 0], ["Sn", "1f", 0, 0.5, 0.5], ["Sn", "1g", 0.5, 0, 0.5], ["Se", "2m", 0.2541, 0, 0.7539], ["Se", "2n", 0.2489, 0.5, 0.2468]], "relaxed_in": "r²SCAN+rVV10", "starting_structure": "a calculated one from the Alexandria database"}, "values": {"filled_shells": {"Ag 4d": {"electrons_per_atom": 9.8, "centre_eV": -3.88, "lower_mark_eV": -4.6, "upper_mark_eV": -2.5}, "Sn 5s": {"electrons_per_atom": 1.8, "centre_eV": -5.97, "lower_mark_eV": -9.3, "upper_mark_eV": -0.6}, "Sn 5p": {"electrons_per_atom": 1.8, "centre_eV": null, "lower_mark_eV": null, "upper_mark_eV": -2.0}, "Se 4p": {"electrons_per_atom": 4.8, "centre_eV": -3.01, "lower_mark_eV": -5.7, "upper_mark_eV": -1.1}}, "states_at_the_fermi_level_per_eV_per_atom": 0.22, "mean_states_per_eV_per_atom_in_ranges_from_the_fermi_level": {"−1.5 to 0 eV": 0.38, "−0.3 to 0 eV": 0.19, "0 to 0.3 eV": 0.27, "0 to 1.5 eV": 0.086}, "shares_at_the_fermi_level_percent": {"Se 4p": 57, "Sn 5s": 25, "Ag 4d": 4, "Ca 3d": 4, "Sn 5p": 3, "the rest": 6}, "states_at_the_fermi_level_per_eV_per_atom_of_its_element": {"Ag 4d": 0.079, "Ca 3d": 0.072, "Sn 5s": 0.22, "Sn 5p": 0.029, "Se 4p": 0.26}}, "ground_state": {"method": "r²SCAN+rVV10", "program": "our DFT code", "energy_above_hull_meV_per_atom": 72, "magnetic_order": "none"}, "notes_on_the_results": {"notes": ["Part of Sn 5p lies far down, among the s bands, which pull its lower mark down to −13.3 eV, and can pull its centre too, which comes out at −4.92 eV, so neither is given as a value.", "Within 1.5 eV of the Fermi level the density of states, per eV and atom and averaged over about 0.1 eV, is highest (0.59) at −0.55 eV. Unaveraged, it is under 0.002, as in a gap or a very light band, from about +0.62 to +1.32 eV."]}, "run_times": {"this_property": ["Our DFT code, r²SCAN+rVV10 single point with density of states, 2 runs (8 atoms, 270 k-points, 1,600-point k-mesh for the density of states): 32 to 56 s each on 16 vCPUs.", "Of these, the runs added for the analysis of the shells (methods run: r²SCAN+rVV10) used 8.5 vCPU-minutes.", "Of these, the runs added for the analysis of the Fermi level (methods run: r²SCAN+rVV10) used 15 vCPU-minutes.", "A calculation may also rest on runs that weren't added for it."]}}